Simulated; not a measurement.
{"formula": "BaScGe", "space_group": "P4/nmm", "property": "magnetic ground state among collinear orders", "method": {"name": "r²SCAN+rVV10", "program": "dft", "known_error": "On metals with no moment on V to Ni or in an f shell in our tests, it told rightly whether a magnet has a net moment or is an antiferromagnet in 4 of 7, gave moments to 7 of 18 that have no magnetic order, and made weak magnets' moments several times too large. Its competing phases and elements may have used any of our builds. Put on one zero, their energies agreed within 0.13 meV per atom in nine of ten, but about one magnetic run in fifty ended in another state."}, "notes": ["The moments are spins alone, and a site's is that within a sphere whose radius is about 0.4 of its atom's shortest bond.", "The polarisation is averaged over about 0.1 eV.", "r²SCAN+rVV10 can give a metal moments that are too large, or that the real one lacks, and can choose the wrong order."], "caution": "Some of these results are doubtful; see the notes after them.", "values": {"magnetic_order": "ferromagnetic", "kind_of_order_is_decided_in_this_method": true, "net_moment_μB_per_formula_unit": 0.82, "magnetisation_T": 0.11, "site_moments_μB": {"Ba": 0.11, "Sc": 0.33, "Ge": -0.05}, "spin_polarisation_at_fermi_level_percent": 23, "list_of_orders_from_another_structure_or_filling": [{"order": "parallel spins", "energy_meV_per_magnetic_atom": 0}, {"order": "spins opposed in none of the Sc–Sc pairs at 3.40 Å and half at 7.55 Å", "energy_meV_per_magnetic_atom": 10.5}, {"order": "spins opposed in none of the Sc–Sc pairs at 3.40 Å and all at 7.55 Å", "energy_meV_per_magnetic_atom": 18.8}, {"order": "spins opposed in half of the Sc–Sc pairs at 3.40 Å and all at 7.55 Å (0.2 μB on Sc)", "energy_meV_per_magnetic_atom": 37}]}, "structure": {"origin_choice": 2, "cell": {"a": 4.812, "c": 7.569}, "sites": [["Ba", "2c", 0.25, 0.25, 0.3589], ["Sc", "2a", 0.75, 0.25, 0], ["Ge", "2c", 0.25, 0.25, 0.8145]], "relaxed_in": "r²SCAN+rVV10", "starting_structure": "a calculated one from the Alexandria database"}, "ground_state": {"method": "r²SCAN+rVV10", "program": "dft", "energy_above_hull_meV_per_atom": 42}, "notes_on_the_results": {"notes": ["By their coarse meshes of k-points, the list's energies can be several meV off.", "The runs in the list of orders had another structure, spin state or filling of the orbitals than the ground state, so their energies don't measure the coupling of its spins.", "The crystal's relaxation moved far from the starting structure.", "The crystal's strongest bonds, judged by their lengths, formed layers before its relaxation, and now form a three-dimensional network.", "This is the lowest state found from 22 collinear starts. The list's distances and energies, per Sc, are from rougher runs with fewer k-points, on one structure close to the final one. With the two compared states relaxed and with the full k-points, the best other state of short period (spins opposed in none of the pairs at 3.40 Å and all at 7.55 Å) lies 18.4 meV per Sc higher. An order that turns over less often, as with two layers up and two down, or unevenly, as with one spin in four, lies closer to parallel spins, at +9.8 meV per Sc with the full k-points, but isn't counted as the best other state.", "Parallel spins gain 97 meV per Sc in another structure, to which an opposed order led, and the comparison allows for that."]}}